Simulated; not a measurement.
{"formula": "Ca3Ag8Zn", "space_group": "R3m", "property": "plasma frequency and Fermi velocity", "method": {"name": "r²SCAN", "program": "The DFT code and BoltzTraP2 26.3.1", "known_error": "In our tests on 28 metals, its plasma frequencies missed the measured ones by 13% in the median and were mostly too high, most of all in the magnets Fe and FeSn, at 1.7 and 2.6 times the measured."}, "notes": ["BoltzTraP2 interpolated the bands from 1513 irreducible k-points. The sums over the Fermi surface are at 300 K, without spin–orbit coupling. The plasma frequency is Drude's, unscreened. All electrons are taken to have one mean free path λ, which isn't calculated. Correlations that make electrons heavier are left out."], "values": {"plasma_frequency_eV": 4.55, "rms_fermi_velocity_1e5_m_per_s": 6.04, "resistivity_times_mean_free_path_1e-16_ohm_m2": 15.9, "lowest_plasma_frequency_eV": 4.12, "highest_plasma_frequency_eV": 5.3, "resistivity_times_mean_free_path_along_best_axis_1e-16_ohm_m2": 12.4, "resistivity_times_mean_free_path_along_worst_axis_1e-16_ohm_m2": 18.4}, "structure": {"cell": {"a": 5.626, "c": 27.561}, "sites": [["Ca", "3a", 0, 0, 0], ["Ca", "3a", 0, 0, 0.1303], ["Ca", "3a", 0, 0, 0.5203], ["Ag", "3a", 0, 0, 0.3192], ["Ag", "3a", 0, 0, 0.8198], ["Ag", "9b", 0.1667, 0.8333, 0.4022], ["Ag", "9b", 0.1679, 0.8321, 0.9034], ["Zn", "3a", 0, 0, 0.6453]], "relaxed_in": "r²SCAN", "starting_structure": "a calculated one from the Alexandria database"}, "ground_state": {"method": "r²SCAN", "program": "dft", "energy_above_hull_meV_per_atom": 66, "magnetic_order": "none"}, "notes_on_the_results": {"notes": ["The plasma frequency is 4.12 eV in the ab plane and 5.30 along c, with a root mean square of 4.55. On their own k-mesh, these sums have 0.46 states per eV and atom at the Fermi level.", "The resistivity times λ is 18.4 × 10⁻¹⁶ Ω m² in the ab plane and 12.4 along c, with a harmonic mean of 15.9."]}, "run_times": {"this_property": ["r²SCAN single point with band energies (12 atoms, 196 k-points, bands at 35 k-points): 33 s on 4 vCPUs (AMD EPYC).", "r²SCAN single point with band energies, 9 runs (12 atoms, 196 k-points): from 25 s (bands at 98 k-points) to 72 s (bands at 757 k-points) on 16 vCPUs, summing to 6.6 min.", "BoltzTraP2, band interpolation and Boltzmann transport, 5 runs (12 atoms): from 7 s (6 bands, 35 irreducible k-points) to 15 s (7 bands, 1,513 irreducible k-points) on 4 vCPUs (Intel Xeon), summing to 46 s.", "Together these used 1.9 vCPU-hours."]}}